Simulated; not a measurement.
{"formula": "Zr2TiAs2", "space_group": "P4/mbm", "property": "optical response and colour of a metal", "method": {"name": "r²SCAN", "program": "dft", "known_error": "In our tests on 21 metals, its reflectance near 633 nm missed the measured one by 4 percentage points in the median, but by 19 to 28 in copper, TiN and AuAl₂, and in an earlier test by 38 in VN."}, "notes": ["The spectrum is that of independent particles, without local fields or spin–orbit coupling. The free electrons' damping isn't calculated, but taken as 0.1 eV. The transitions between bands are smeared by 0.1 eV, and their lifetimes, which would smooth peaks and dips, are left out.", "A reflectance is a flat surface's at normal incidence, and the colour is that of its mirror reflection in daylight. They and ε are means over polarisations. The film is free-standing and has that mean ε, and the sunlight is AM1.5G. The sphere is far smaller than the wavelength, and a value for a range is a mean over photon energy.", "The lowest plasmon is taken as the first energy at which ε₁ rises through zero with an ε₂ under 2, or under 5 if that zero is sharp. The strongest peak of energy loss can lie far higher. Over 8 eV ε₁ often grazes zero, so the plasmon can be many eV wide, and another zero could have counted. Its energy hasn't been tested against measurement."], "structure": {"cell": {"a": 7.013, "c": 3.731}, "sites": [["Zr", "4g", 0.1594, 0.6594, 0], ["Ti", "2b", 0, 0, 0.5], ["As", "4h", 0.3538, 0.8538, 0.5]], "relaxed_in": "r²SCAN", "starting_structure": "a calculated one from the Alexandria database"}, "values": {"unscreened_plasma_energy_of_free_electrons_eV": 2.43, "least_unscreened_plasma_energy_over_polarisations_eV": 2.33, "polarisation_of_plasmon_and_onset": "none, as they are those of the mean ε", "lowest_plasmon_eV": 18.98, "interband_onset_eV": null, "reflectance_percent": {"450 nm": 46, "550 nm": 45, "633 nm": 46, "650 nm": 46}, "permittivity_at_633_nm": {"ε1": 3.7, "ε2": 16}, "interband_ε2": {"0.5 eV": 78, "0.75 eV": 59, "1 eV": 39, "1.25 eV": 27, "1.5 eV": 18, "2 eV": 15, "3 eV": 16, "5 eV": 11}, "colour_CIELAB": {"L*": 73, "a*": 1, "b*": -1, "C*": 2}, "sunlight_absorbed_by_an_opaque_piece_percent": 46, "daylight_through_a_10_nm_film_percent": 29, "width_of_hyperbolic_range_eV": 0.0, "absorption_of_a_small_sphere_in_water_um2_per_um3": {"400 to 700 nm": 14, "700 to 1350 nm": 6.4}, "mean_interband_ε2_from_800_to_2500_nm": 42}, "ground_state": {"method": "r²SCAN", "program": "dft", "energy_above_hull_meV_per_atom": 109, "magnetic_order": "none"}, "notes_on_the_results": {"notes": ["The free electrons' plasma energy is 2.43 eV (2.5 across c and 2.3 along c). The mean ε₁ first rises through zero at 0.29 eV, but with an ε₂ of 119 that is too damped to count as a plasmon. The lowest zero that is sharp, or has little loss, is the plasmon at 18.98 eV.", "Up to 8 eV, the mean ε₂ of the transitions between bands has a local peak of 12 at 6.2 eV. It is already over 1 at 0.3 eV, the lowest energy that is looked at, so no onset is given. A clear window, in which it stays under 1 just above the plasmon, is looked for only where the plasmon lies under 5 eV.", "At 633 nm, depending on the polarisation, it reflects 47% across c and 45% along c, a contrast of 2 points.", "The absorption of a small sphere of it in water has no strong, clear peak between 0.5 and 5 eV, but rises to 36 μm² per μm³ by 5 eV. The sphere's plasmon needs ε₁ near −3.5 and a small ε₂.", "From 2.97 eV to 3.27 eV, ε₁ is negative for one polarisation and positive for another, and that is the widest of several such stretches. But to count as hyperbolic it has to be larger in size than ε₂ in both, and no such range is 0.05 eV wide. Within that stretch it comes nearest at 3.04 eV, where ε is 2.0 + 14i across c and −2.6 + 17i along c."]}, "run_times": {"this_property": ["r²SCAN single point with independent-particle optics (10 atoms, 288 k-points, 72-point k-mesh for the optics, 151 bands, k·p interpolation between the k-points): 84 s on 4 vCPUs (Intel Xeon)."]}}